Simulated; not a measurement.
{"material": "Pm-3m RuAl(110) on Pm-3m ScAl₃(100)", "family": "joints between two conductors", "design": {"substrate": "ScAl3", "film": "RuAl", "fit": 1}, "method": "One abrupt interface between two stoichiometric slabs in vacuum, at 0 K, with the film strained to the substrate. Indices are on the axes of each space group's standard setting. Each crystal was relaxed beforehand in r²SCAN+rVV10 in VASP. The learned potential PET-MAD ranked its faces and endings, and with D3 chose the arrangement, and but for magnetic metals and some other magnets set the film's thinning and inner displacements and each slab's far face, which DFT holds as they are. r²SCAN+rVV10 in our DFT code (PAW, 480 eV, dipole correction) relaxed up to 6 Å on each side of the interface, and the same atoms of each slab alone, for up to three pairs of endings. The values are those of the pair with the highest work of separation less the cost of its two cuts, which is the potential's less what the bare slabs gain in DFT.", "check_against_measurements": {"summary": "The works were compared with published values for 30 pairs. The 6 pairs of solid elements, whose values rest on estimated surface energies, were 0.27 J/m² off (root mean square), but the 24 of a metal on a carbide, nitride or boride, mostly measured as liquid drops and then raised by 28% (the median by which the solid metals' calculated surface energies exceed their liquids' measured surface tensions), were 1.3 J/m² too high on average, and their differences hardly beat predicting none (1.15 against 1.26 J/m²). The work functions of 41 faces, nearly all of elements, were 0.31 eV off, and 0.11 eV too low on average. Works between other compounds, and the distance, are unchecked. About a fifth of the library was added after this comparison: most of its magnets, ordered alloys and semimetals, every crystal of over 24 atoms, and those with Pr, Nd or a noble gas.", "properties": {"work of separation": {"bar": "missed, with an error in a change of 1.18 J/m², against a bar of 0.45 and 1.44 for predicting no change", "least_change_taken_as_resolved": "1.45 J/m²"}, "contact potential": {"bar": "missed, with an error in a change of 0.41 eV, against a bar of 0.30 and 0.82 for predicting no change", "least_change_taken_as_resolved": "0.45 eV"}}}, "warnings": ["Nothing tests how far the two crystals would react in time, or whether this interface could be grown. Other faces, endings or oxygen contents can give very different values."], "caution": "Some of these results are doubtful; see the notes after them.", "substrate": {"formula": "ScAl3", "space_group": "Pm-3m", "lattice_lengths_A": [4.079, 4.079, 4.079], "face": "(100)", "cells_in_the_ending": 1, "outer_planes_before_relaxing": "Al₂, ScAl at 2.0 Å", "on_the_relaxed_bare_face": "each element's outermost atom lies at a depth of 0.0 Å for Al and 2.1 Å for Sc", "bare_work_function_eV": 4.45}, "film": {"formula": "RuAl", "space_group": "Pm-3m", "lattice_lengths_A": [2.979, 2.979, 2.979], "face": "(110)", "cells_in_the_ending": 1, "outer_planes_before_relaxing": "RuAl, RuAl at 2.1 Å", "on_the_relaxed_bare_face": "each element's outermost atom lies at a depth of 0.0 Å for Al and 0.0 Å for Ru", "note": "The lattice lengths are the unstrained crystal's, and the bare levels the strained film's.", "bare_work_function_eV": 4.83}, "fit": "4 cells of RuAl(110) on 3 of ScAl₃(100), with [001] along [011], in 49.9 Å² and 84 atoms; the film is strained by +2.7% and −3.2% in the plane and +0.8% along its normal", "values": {"work_of_separation_J_per_m2": 4.01, "shortest_distance_across_A": 2.5, "contact_potential_eV": 0.37}, "standard_errors": {}, "definitions": {"work_of_separation_J_per_m2": "The energy to part the interface into two relaxed slabs, with the film still strained.", "shortest_distance_across_A": "The shortest distance between an atom of the substrate and one of the film.", "contact_potential_eV": "The film's work function less the substrate's, on the bare faces that join."}, "search": ["the learned potential PET-MAD, with D3's dispersion, relaxed 32 placings of 2 pairs of endings, and has a work of separation of 4.30 J/m² for this one", "ScAl₃ ends, before relaxing and in one cell of its face, in Al₂, ScAl at 2.0 Å", "RuAl ends, before relaxing and in one cell of its face, in RuAl, RuAl at 2.1 Å"], "other_endings": ["in the same DFT with ScAl₃ ending in ScAl, Al₂ at 2.0 Å, which ranks 0.46 J/m² behind: contact potential +1.06 eV and work of separation 3.55 J/m², with a bare work function of 3.77 eV for ScAl₃ and Ru–Al nearest across (its joined cell's furthest atom, of Ru, moved 0.30 Å)"], "bonding": "shortest distance across 2.50 Å (Ru–Al, the film's atom first); contacts within 1.17 times their covalent radii and 0.7 Å of both atoms' shortest: Ru–Al 24.0 per nm² at 2.50–2.87 Å, Al–Al 16.0 per nm² at 2.65–2.74 Å", "structure": {"cell_A": [[4.079, 4.079, 0.0], [-8.159, 4.079, 0.0], [0.0, 0.0, 36.0]], "symbols": "Sc Al Al Al Sc Al Al Al Sc Al Al Al Sc Al Al Al Sc Al Al Al Sc Al Al Al Sc Al Al Al Sc Al Al Al Sc Al Al Al Ru Al Ru Al Ru Al Ru Al Ru Al Ru Al Ru Al Ru Al Ru Al Ru Al Ru Al Ru Al Ru Al Ru Al Ru Al Ru Al Ru Al Ru Al Ru Al Ru Al Ru Al Ru Al Ru Al Ru Al", "substrate_atoms": 36, "positions_from_the_learned_potential_A": [[-4.08, 4.08, 6.55], [-2.04, 6.12, 6.52], [-4.08, 6.12, 8.55], [-2.04, 4.09, 8.55], [-4.08, 4.08, 10.63], [-2.04, 6.12, 10.62], [-4.06, 6.13, 12.66], [-2.03, 4.1, 12.66], [-4.07, 4.09, 14.66], [-2.03, 6.12, 14.77], [-4.18, 6.14, 16.8], [-2.03, 3.99, 16.8], [-0.0, 0.0, 6.55], [2.04, 2.04, 6.52], [0.0, 2.04, 8.55], [-6.12, 4.09, 8.55], [-0.0, 0.0, 10.63], [2.04, 2.04, 10.62], [-0.0, 2.04, 12.67], [-6.13, 4.07, 12.66], [-0.02, 0.02, 14.71], [-6.09, 6.1, 14.59], [-1.21, 1.26, 16.99], [-6.12, 4.2, 16.8], [-0.0, 4.08, 6.55], [-2.04, 2.04, 6.52], [-4.08, 2.04, 8.55], [2.04, 4.09, 8.55], [-0.0, 4.08, 10.63], [-2.04, 2.04, 10.62], [-0.02, 6.11, 12.66], [2.04, 4.08, 12.67], [0.02, 4.06, 14.71], [-2.06, 2.06, 14.59], [-3.96, 2.03, 16.8], [1.25, 2.87, 16.99], [1.04, 3.07, 29.48], [-1.51, 3.58, 29.47], [-0.5, 4.6, 27.37], [0.01, 2.05, 27.39], [1.03, 3.07, 25.28], [-1.52, 3.58, 25.27], [-0.51, 4.61, 23.15], [0.01, 2.05, 23.22], [1.03, 3.08, 21.14], [-1.52, 3.6, 21.0], [-0.43, 4.53, 18.63], [0.01, 2.06, 19.18], [-4.06, 4.09, 29.48], [-6.61, 4.6, 29.47], [-5.6, 5.62, 27.37], [-5.09, 3.07, 27.39], [-4.07, 4.09, 25.28], [-6.62, 4.6, 25.27], [-5.59, 5.62, 23.15], [-5.09, 3.07, 23.17], [-4.07, 4.09, 21.06], [-6.62, 4.59, 21.0], [-5.62, 5.65, 18.82], [-5.09, 3.07, 19.04], [-1.0, 1.03, 29.48], [0.52, 5.62, 29.47], [-2.54, 2.56, 27.37], [2.05, 4.09, 27.39], [-1.01, 1.03, 25.28], [0.52, 5.62, 25.27], [-2.54, 2.57, 23.15], [2.05, 4.09, 23.22], [-1.01, 1.03, 21.14], [0.51, 5.62, 21.0], [-2.51, 2.54, 18.82], [2.05, 4.1, 19.18], [-2.02, 6.13, 29.48], [-4.57, 6.64, 29.47], [-3.56, 7.66, 27.37], [-3.05, 5.11, 27.39], [-2.03, 6.13, 25.28], [-4.58, 6.64, 25.27], [-3.55, 7.65, 23.15], [-3.05, 5.11, 23.17], [-2.03, 6.13, 21.04], [-4.57, 6.65, 21.0], [-3.63, 7.74, 18.62], [-3.05, 5.12, 19.04]], "relaxed_positions_A": [[-4.08, 4.08, 6.55], [-2.04, 6.12, 6.52], [-4.08, 6.12, 8.55], [-2.04, 4.09, 8.55], [-4.08, 4.08, 10.63], [-2.04, 6.12, 10.62], [-4.07, 6.13, 12.66], [-2.03, 4.1, 12.67], [-4.08, 4.08, 14.68], [-2.04, 6.12, 14.81], [-4.18, 6.13, 16.81], [-2.04, 3.98, 16.81], [-0.0, 0.0, 6.55], [2.04, 2.04, 6.52], [0.0, 2.04, 8.55], [-6.12, 4.09, 8.55], [-0.0, 0.0, 10.63], [2.04, 2.04, 10.62], [0.0, 2.04, 12.67], [-6.13, 4.06, 12.67], [-0.03, 0.02, 14.73], [-6.09, 6.1, 14.63], [-1.21, 1.26, 17.03], [-6.12, 4.21, 16.81], [-0.0, 4.08, 6.55], [-2.04, 2.04, 6.52], [-4.08, 2.04, 8.55], [2.04, 4.09, 8.55], [-0.0, 4.08, 10.63], [-2.04, 2.04, 10.62], [-0.01, 6.12, 12.66], [2.04, 4.08, 12.67], [0.03, 4.06, 14.73], [-2.06, 2.06, 14.63], [-3.96, 2.04, 16.81], [1.26, 2.87, 17.03], [1.04, 3.07, 29.53], [-1.52, 3.58, 29.53], [-0.5, 4.6, 27.42], [0.01, 2.05, 27.44], [1.03, 3.07, 25.34], [-1.52, 3.58, 25.32], [-0.51, 4.61, 23.18], [0.01, 2.05, 23.27], [1.03, 3.08, 21.2], [-1.52, 3.6, 21.03], [-0.43, 4.52, 18.67], [0.01, 2.06, 19.24], [-4.06, 4.09, 29.53], [-6.62, 4.6, 29.53], [-5.6, 5.62, 27.42], [-5.09, 3.07, 27.44], [-4.07, 4.09, 25.34], [-6.62, 4.6, 25.32], [-5.59, 5.62, 23.19], [-5.09, 3.07, 23.22], [-4.07, 4.09, 21.1], [-6.62, 4.59, 21.03], [-5.62, 5.65, 18.87], [-5.09, 3.08, 19.08], [-1.0, 1.03, 29.53], [0.52, 5.62, 29.53], [-2.54, 2.56, 27.42], [2.05, 4.09, 27.44], [-1.01, 1.03, 25.34], [0.52, 5.62, 25.32], [-2.54, 2.57, 23.19], [2.05, 4.09, 23.27], [-1.01, 1.03, 21.2], [0.5, 5.62, 21.03], [-2.52, 2.53, 18.87], [2.05, 4.1, 19.24], [-2.02, 6.13, 29.53], [-4.58, 6.64, 29.53], [-3.56, 7.66, 27.42], [-3.05, 5.11, 27.44], [-2.03, 6.13, 25.34], [-4.58, 6.64, 25.32], [-3.55, 7.65, 23.18], [-3.05, 5.11, 23.22], [-2.03, 6.13, 21.08], [-4.56, 6.65, 21.03], [-3.64, 7.74, 18.66], [-3.05, 5.11, 19.08]], "largest_force_eV_per_A": 0.01}, "notes_on_the_results": {"warnings": ["The joined cell has rearranged, moving an atom of Al in ScAl₃ by 1.5 Å, and another search could end elsewhere."]}, "run_times": ["structure search with the learned potential PET-MAD and D3 (84 atoms): 125 s on 16 vCPUs (AMD EPYC).", "r²SCAN+rVV10 relaxation of a slab in our DFT code, 5 runs (36 to 84 atoms): 36 to 138 s each on 16 vCPUs (AMD EPYC, Intel Xeon).", "r²SCAN+rVV10 single point of a slab in our DFT code, 5 runs (36 to 84 atoms): 24 to 126 s each on 16 vCPUs (AMD EPYC)."]}